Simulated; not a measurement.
{"material": "MnAs on SiGe(001)", "family": "metallic compounds on silicon and germanium", "design": {"semiconductor": "SiGe", "face": "(001)", "contact": "MnAs"}, "method": "Our DFT code. The contact is strained by up to 7% to fit the semiconductor's face, in up to eight orientations. For each, the learned potential PET-MAD searches where the two crystals end and how their outer atoms lie. Cells are ranked by its interface energy plus its energy for straining 1 nm of the contact. The lowest four, of those within 0.4 J/m² of the lowest, are relaxed in r²SCAN with PAW at 480 eV. Each alternates semiconductor and contact, with no vacuum and two interfaces, which are searched separately. Unless the face is polar, its barrier is the mean of the two. The electrostatic potential in the semiconductor's middle places the bulk's HSE06 band edges against r²SCAN's Fermi level, and the result is the mean over the cells. A cell's k-mesh is shifted to leave out the zone's centre and its other high-symmetry points, so that r²SCAN's narrow gap holds the Fermi level back less. VASP supplied the edges' small steps from the k-mesh to the true extrema, and the valence edge's rise by spin–orbit coupling.", "check_against_measurements": {"summary": "This method failed its comparison with measurements on such contacts. Against published barriers of 12 compound contacts on Si and Ge, half of them sputtered nitrides and most with one reading, it was 0.30 eV off (root mean square). The difference between two contacts was 0.36 eV off, which is worse than the 0.26 eV of predicting none, and had the right sign in only 7 of 18 pairs that differ by 0.2 eV or more. Three of the nitrides, including the worst miss, had an amorphous layer at the interface, which the calculation lacks, but it fails without them too. SiGe and interface energies are unchecked. So these values are this method's, and aren't known to be a real contact's.", "properties": {}}, "no_result": "2 of its 2 cells gave no result, as their electrons didn't reach self-consistency, their distances or energies were impossible, or their runs were lost.", "run_times": ["structure search with the learned potential PET-MAD, 2 runs (122 to 189 atoms): 770 to 865 s each on 16 vCPUs (AMD EPYC)."]}